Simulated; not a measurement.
{"molecule": "Mo(MeCp)", "what": "The cross section and rate for the ionisation of (methylcyclopentadienyl)molybdenum by electrons, with its polarisability, in the gas", "formula": "C6H7Mo", "ligands": {"MeCp": "methylcyclopentadienyl"}, "about": "Each species is calculated as one molecule in vacuum, in its lowest form found. Molecules are chosen to fill series, and some have never been made.", "series": ["The ions of M(MeCp), in the gas", "The ions of MoX, in the gas", "The ions of Mo(MeCp)(CO)ₙ, in the gas"], "method": {"structure": "The lowest form found of the neutral, a sextet, from starts that the learned potential OrbMol-v2 proposed. It was relaxed in ωB97X-D3(BJ), in PySCF.", "cross_section": "The binary-encounter-Bethe (BEB) model of Kim and Rudd (Phys. Rev. A 50, 3954), a formula with no fitted constant, on the binding and kinetic energies of Hartree–Fock orbitals from PySCF 2.15.1. Those are in def2-TZVP. The level with the largest share (78%) of the orbital that ωB97X-D3(BJ)'s ion lacks is moved to ωB97M-V's vertical ionisation energy, as is any that lies above that, and the others keep Hartree–Fock's energies, which are often too deep. The rates depend strongly on those levels, so they're rougher than the peak. It's the total over all the ions that a collision gives, but leaves out excitation followed by autoionisation. Orbitals of like energies are listed together. Atoms beyond Ne have that basis uncontracted, and SBKJC core potentials, after Huo and Kim (Chem. Phys. Lett. 319, 576). Ionisation from those cores is left out.", "on_G₀W₀'s_levels": "The same sum, on ωB97X-D3(BJ)'s orbitals in that basis, with their binding energies from PySCF's G₀W₀ (density-fitted, by analytic continuation), and with no level moved. Each estimates a band of the photoelectron spectrum, without spin–orbit coupling, though beyond about 20 eV a real band often breaks up into satellites. Levels that DFT puts deeper than 40 eV only keep DFT's energies, and are marked so. A level's make-up is Löwdin's, in the free atoms' orbitals. Each spin has levels of its own, which only roughly stand for the ion's multiplets.", "dipole_and_polarisability": "ωB97M-V without its VV10 term, in PySCF, with all electrons in x2c-TZVPPall and diffuse functions. The polarisability is the electronic part alone, from the dipole in small static fields."}, "checks_against_measurements": ["On 1 measured peak cross section of a transition metal's compound, BEB on Hartree–Fock's levels is off by 0.30 Å² (2.0%), but that is too few to judge. BEB on G₀W₀'s levels is off by 9.7%.", "The rates, and the cross sections away from the peak, aren't checked.", "On 23 measured first photoelectron bands of transition metals' compounds (mostly closed shells), G₀W₀ is off by a mean of 0.25 eV (2.6%) and at most 0.7 eV, which passes the limit of 5% that was set beforehand. Their deeper levels aren't checked.", "On 16 measured polarisabilities (of hydrides, halides, three metallocenes and OsO4), ωB97M-V is off by a mean of 0.31 Å³ (3.6%), which passes the limit of 6% that was set beforehand, as do its trends. It had no case like this one, so this counts as unchecked."], "vertical_ionisation_energy_eV": {"ωB97M-V": 5.96, "PBE0-D3(BJ)": 5.96, "r²SCAN-D4": 6.06, "B2GP-PLYP-D3(BJ)": 5.92, "CCSD(T)": 6.04}, "Hartree–Fock_orbitals_[binding_eV,kinetic_eV,electrons]": [[6.2, 15.8, 1, "moved to the ionisation energy"], [7.2, 36.3, 1], [9.1, 30.3, 2], [9.4, 34.0, 1], [10.3, 50.1, 1], [10.6, 52.6, 1], [10.9, 51.7, 1], [11.4, 43.3, 1], [13.7, 35.1, 2], [14.1, 29.4, 2], [14.3, 36.5, 2], [15.0, 34.9, 3], [15.3, 34.0, 1], [15.8, 28.6, 2], [16.0, 24.7, 2], [18.7, 30.7, 2], [19.9, 33.3, 2], [20.4, 35.0, 2], [24.6, 39.0, 2], [26.3, 41.1, 2], [27.8, 38.0, 2], [32.1, 38.4, 2], [45.5, 51.1, 2], [46.4, 50.2, 1], [53.0, 49.5, 3], [78.0, 33.1, 1], [83.5, 32.4, 1], [305.9, 435.9, 12]], "BEB_cross_section_Å²": {"8 eV": 0.821, "10 eV": 1.87, "12 eV": 3.24, "15 eV": 5.26, "20 eV": 9.08, "30 eV": 14.4, "50 eV": 18.4, "70 eV": 19.1, "100 eV": 18.4, "200 eV": 14.4, "500 eV": 8.4, "1000 eV": 5.08}, "its_peak": {"eV": 69, "Å²": 19.1}, "BEB_rate_coefficient_for_Maxwellian_electrons_m³_per_s": {"kT = 2 eV": {"value": 2.3e-15, "with_the_methods'_highest_and_lowest_ionisation_energies": [2.2e-15, 2.3e-15]}, "kT = 3 eV": {"value": 1e-14, "with_the_methods'_highest_and_lowest_ionisation_energies": [9.7e-15, 1e-14]}, "kT = 5 eV": {"value": 4.2e-14, "with_the_methods'_highest_and_lowest_ionisation_energies": [4.1e-14, 4.2e-14]}, "kT = 10 eV": {"value": 1.6e-13, "with_the_methods'_highest_and_lowest_ionisation_energies": [1.6e-13, 1.6e-13]}}, "on_G₀W₀'s_levels": {"G₀W₀_levels_[binding_eV,kinetic_eV,electrons,make-up]": [[6.1, 32.7, 1, "34% Mo 4d, 31% C 2p"], [6.1, 42.2, 1, "52% Mo 4d, 43% C 2p"], [7.8, 46.5, 1, "85% Mo 4d"], [8.0, 50.0, 2, "95% Mo 4d"], [8.4, 32.9, 1, "81% C 2p"], [8.6, 31.3, 1, "87% C 2p"], [9.2, 37.9, 1, "55% C 2p, 38% Mo 4d"], [9.6, 37.5, 1, "57% C 2p, 40% Mo 4d"], [12.3, 36.0, 2, "72% C 2p, 26% H 1s"], [12.6, 38.5, 2, "88% C 2p"], [12.7, 29.8, 2, "78% C 2p"], [13.2, 34.7, 2, "74% C 2p, 21% H 1s"], [13.5, 34.9, 2, "69% C 2p, 27% H 1s"], [14.4, 25.2, 2, "74% C 2p"], [14.4, 28.9, 2, "61% C 2p, 33% H 1s"], [16.5, 32.4, 2, "62% C 2p, 22% H 1s"], [17.4, 32.7, 2, "52% C 2p, 25% H 1s"], [17.8, 35.5, 2, "52% C 2p, 23% C 2s"], [21.1, 40.1, 2, "46% C 2s, 29% C 2p"], [22.1, 41.7, 2, "54% C 2s, 30% C 2p"], [23.6, 38.5, 2, "57% C 2s, 23% C 2p"], [26.6, 39.0, 2, "65% C 2s, 23% C 2p"], [41.9, 50.3, 3, "99% Mo 4p", "DFT's"], [45.3, 49.8, 3, "99% Mo 4p", "DFT's"], [69.3, 33.1, 1, "98% Mo 4s", "DFT's"], [72.1, 32.9, 1, "98% Mo 4s", "DFT's"], [279.5, 435.5, 12, "99% C 1s", "DFT's"]], "BEB_cross_section_Å²": {"8 eV": 0.766, "10 eV": 2.37, "12 eV": 4.1, "15 eV": 7.0, "20 eV": 11.8, "30 eV": 18.1, "50 eV": 22.5, "70 eV": 23.1, "100 eV": 22.0, "200 eV": 17.1, "500 eV": 9.86, "1000 eV": 5.94}, "its_peak": {"eV": 66, "Å²": 23.1}, "BEB_rate_coefficient_for_Maxwellian_electrons_m³_per_s": {"kT = 2 eV": 2.7e-15, "kT = 3 eV": 1.2e-14, "kT = 5 eV": 5.3e-14, "kT = 10 eV": 2e-13}, "agreement": "Its first level, at 6.07 eV, is 2% above ωB97M-V's vertical ionisation energy without its spin–orbit shift. Its peak is 21% above that on Hartree–Fock's levels, and its rate at kT = 3 eV is 25% above theirs."}, "in_ωB97M-V": {"dipole_moment_D": 1.14, "mean_polarisability_Å³": "It has no value, since the dipole didn't change linearly with the field."}, "atoms_in_ωB97X-D3(BJ)_Å": "Mo 0.000 0.000 0.000; C -2.419 0.019 0.274; C -1.861 1.336 0.357; C -2.165 2.491 -0.560; C -1.132 1.406 1.591; C -1.226 0.146 2.236; C -2.017 -0.709 1.421; H -3.065 -0.341 -0.528; H -1.339 3.217 -0.577; H -2.337 2.148 -1.591; H -3.073 3.020 -0.224; H -0.629 2.294 1.976; H -0.767 -0.121 3.189; H -2.269 -1.747 1.640", "run_times": ["ωB97X-D3(BJ) relaxations of a neutral species, with its vibrations, and its single points in four functionals and with spin–orbit coupling, and its ions at that structure, its Hartree–Fock orbitals and its dipole in small fields, in PySCF (14 atoms): 2,039 s on 8 vCPUs (AMD EPYC).", "ωB97X-D3(BJ) single points of a neutral and its cation, with the neutral's Hartree–Fock orbitals and G0W0 levels, in PySCF (14 atoms): 99 s on 8 vCPUs (AMD EPYC)."]}